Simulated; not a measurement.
{"formula": "BaLa2In2O7", "space_group": "P4_2/mnm", "property": "band gap", "method": {"name": "HSE06, without phonons or spin–orbit coupling, but for the values that name the coupling", "program": "dft"}, "values": {"band_gap_eV": 4.09, "gap_type": "direct", "valence_top_at": "Γ", "conduction_bottom_at": "Γ", "least_direct_gap_eV": 4.09, "band_gap_with_spin_orbit_eV": 4.09}, "structure": {"cell": {"a": 5.942, "c": 20.798}, "sites": [["Ba", "4f", 0.2421, 0.2421, 0], ["La", "8j", 0.2257, 0.2257, 0.1846], ["In", "8j", 0.2424, 0.2424, 0.3989], ["O", "4e", 0, 0, 0.0914], ["O", "4e", 0, 0, 0.3679], ["O", "4g", 0.2969, 0.7031, 0], ["O", "8h", 0, 0.5, 0.1131], ["O", "8j", 0.3136, 0.3136, 0.29]], "relaxed_in": "r²SCAN", "starting_structure": "a measured one from the Crystallography Open Database"}, "ground_state": {"method": "r²SCAN", "program": "dft", "energy_above_hull_meV_per_atom": 0, "band_gap_eV": 3.27, "magnetic_order": "none"}, "notes_on_the_results": {"notes": ["Spin–orbit coupling doesn't change the gap in r²SCAN on this structure, and so is taken not to change HSE06's."], "on_the_method": {"known_error": "In our tests on crystals other than halides to which it gave 4 to 6 eV, HSE06 missed 14 measured band gaps by 0.4 eV on average, nearly always too narrow, and 28 edges of absorption by as much, either way."}}, "run_times": {"this_property": ["HSE06 single point with band energies (48 atoms, 16 k-points, bands at 4 k-points): 40 s on 32 vCPUs (AMD EPYC).", "r²SCAN+SOC single point with band energies (48 atoms, 16 k-points, with a search for the band edges over many further k-points): 68 s on 16 vCPUs (AMD EPYC).", "Together these used 39 vCPU-minutes.", "Of these, the runs added for a study of the band edges with spin–orbit coupling (methods run: r²SCAN+SOC) used 18 vCPU-minutes.", "A calculation may also rest on runs that weren't added for it."]}}